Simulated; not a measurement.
{"formula": "TlNpO(PO4)", "space_group": "C2/c", "property": "orbital make-up of the electronic states", "method": {"name": "r²SCAN+U (U = 1 eV on Np), with Löwdin's projections of the states", "program": "dft", "known_error": "We haven't tested it with a U on an f shell, and without a U another choice of orbitals often changes a share by 10 to 60% of itself, and typically moves a centre by 0.1 eV, or by 0.3 for an early metal's d and 0.7 for a metal's p."}, "notes": ["The DFT code projects the states on free atoms' orbitals, made orthogonal by Löwdin's method, and our own script averages over energy, so counts and shares are approximate.", "A shell's centre is the mean energy of the middle 80% of its filled states, over all its element's atoms, and its marks are the means around their 10% and 90% points. Its count includes its share of the bonds, so a formally empty shell has one too.", "What a shell has below the lowest energy that is counted, as in the 2s bands of N, O and F, is left out, so its count can be short.", "Energies are from the valence-band top, and states are counted down to −12 eV, or −17 for Tl 6s. A shell may have gaps between its marks, so its centre is a mean and needn't be a level. Weight in a distant band can pull a mark far out, and the centre too.", "The U lowers the filled states of the shell that it acts on and raises the empty ones, so these figures depend on its size.", "In reality the 5f states of Np are much changed by spin–orbit coupling and by correlation, which are left out, so their figures are only a rough guide.", "The shares of the highest filled and the lowest empty state are means over any states that are degenerate with them. Those within 0.3 eV can differ, since a flatter band nearby can outweigh that state.", "The rest of the states lies in shells that aren't named, such as most elements' outer s, or in no orbital, as between the atoms. Most metals' empty p shells aren't projected on, so their neighbours' counts and shares take in part of that weight.", "The d shell of Np is wide enough to take in part of the neighbours' states, so its weight in the filled states can be too high.", "These states are calculated without spin–orbit coupling, which would split Tl 6p.", "The remaining notes are on the crystal's structure and ground state.", "The ground state's moments on neptunium are the spins alone, without the orbital moments that spin–orbit coupling brings. The real moments on neptunium, and their order, may be quite different, or they may vanish.", "With spin–orbit coupling a gap in r²SCAN+U is usually too narrow, so it needn't be nearer the real one than the gap without.", "r²SCAN+U can choose the wrong magnetic order, or give one to a crystal that really has none."], "caution": "The crystal's structure or ground state is in some doubt; see the notes after the results.", "values": {"filled_shells": {"Tl 6s": {"electrons_per_atom": 1.8, "centre_eV": -3.41, "lower_mark_eV": -6.0, "upper_mark_eV": -1.3}, "Tl 6p": {"electrons_per_atom": 0.5, "centre_eV": -3.84, "lower_mark_eV": -6.4, "upper_mark_eV": -1.9}, "Np 6d": {"electrons_per_atom": 1.4, "centre_eV": -4.68, "lower_mark_eV": -7.5, "upper_mark_eV": -2.5}, "Np 5f": {"electrons_per_atom": 3.7, "centre_eV": -1.17, "lower_mark_eV": -3.6, "upper_mark_eV": -0.2}, "P 3p": {"electrons_per_atom": 1.0, "centre_eV": -6.21, "lower_mark_eV": -6.8, "upper_mark_eV": -4.1}, "O 2p": {"electrons_per_atom": 4.9, "centre_eV": -3.74, "lower_mark_eV": -6.8, "upper_mark_eV": -1.7}}, "shares_within_0.3_eV_of_the_valence_band_top_percent": {"Np 5f": 73, "O 2p": 22, "Tl 6s": 1, "Np 6d": 1, "Tl 6p": 1, "the rest": 1}, "shares_within_0.3_eV_of_the_conduction_band_bottom_percent": {"Np 5f": 90, "O 2p": 5, "Np 6d": 1, "Tl 6p": 1, "the rest": 3}, "shares_of_the_highest_filled_state_percent": {"Np 5f": 71, "O 2p": 27, "the rest": 1}, "shares_of_the_lowest_empty_state_percent": {"Np 5f": 93, "O 2p": 2, "Tl 6p": 1, "the rest": 4}, "other_spins_edge_below_the_valence_band_top_eV": 1.01, "other_spins_edge_above_the_conduction_band_bottom_eV": 0.77, "top_and_bottom_have_opposite_spins": false}, "structure": {"cell": {"a": 7.329, "b": 9.809, "c": 7.943, "beta": 116.52}, "sites": [["Tl", "4e", 0, 0.334, 0.25], ["Np", "4a", 0, 0, 0], ["P", "4e", 0, 0.6897, 0.25], ["O", "4e", 0, 0.0711, 0.25], ["O", "8f", 0.0774, 0.218, 0.636], ["O", "8f", 0.1752, 0.402, 0.885]], "relaxed_in": "r²SCAN+U (U = 1 eV on Np)", "starting_structure": "a calculated one from the Alexandria database"}, "ground_state": {"method": "r²SCAN+U", "program": "dft", "energy_above_hull_meV_per_atom": 49, "magnetic_order": "ferromagnetic", "kind_of_order_is_decided_in_this_method": false}, "notes_on_the_results": {"notes": ["The remaining notes are on the crystal's structure and ground state.", "The magnetic order is undecided, since the lowest states are too close to rank with confidence.", "The electrons with a U may settle in several states, and this is the lowest that a search found in this cell."]}, "run_times": {"this_property": ["r²SCAN+U single point with density of states (16 atoms, 100 k-points, 800-point k-mesh for the density of states, spin-polarised): 89 s on 16 vCPUs (Intel Xeon)."]}}